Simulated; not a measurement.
{"formula": "CsMgTiF6", "space_group": "Imma", "property": "Bader charges", "method": {"name": "r²SCAN+U (U = 1.4 eV on Ti), with Bader's analysis of the density", "program": "our DFT code", "known_error": "In our tests on over 100 crystals, our DFT code's and VASP's mean charges of an element differed by 0.01 e in the median, and by about 0.3 e at most, in perchlorates, where our DFT code's match a calculation with all the electrons."}, "notes": ["Sites are numbered by element in the order of the structure's list, and are given only where an element's atoms differ by 0.05 e or more.", "A Bader charge is not an oxidation state: in a salt it's usually smaller, and in an alloy it also counts how the atoms share the space.", "Our own script averages the atoms' charges, and gives any maximum of the density on a bond between two like atoms of a non-metal or metalloid to those atoms.", "The remaining notes are on the crystal's structure and ground state.", "In our tests on five chlorides and bromides, the gap in r²SCAN with a U was up to 1.5 eV too narrow. We have tested no fluoride, whose gap may be several eV too narrow.", "r²SCAN+U can choose the wrong magnetic order, or give one to a crystal that really has none.", "A U can give moments to a compound with one d electron that really has none, as it does the metal SrVO₃, and VO₂, whose ions really pair."], "caution": "The crystal's structure or ground state is in some doubt; see the notes after the results.", "structure": {"cell": {"a": 7.35, "b": 7.438, "c": 10.355}, "sites": [["Cs", "4e", 0, 0.25, 0.6085], ["Mg", "4c", 0.25, 0.25, 0.25], ["Ti", "4a", 0, 0, 0], ["F", "4e", 0, 0.25, 0.3101], ["F", "4e", 0, 0.25, 0.9231], ["F", "16j", 0.1962, 0.0589, 0.1201]], "relaxed_in": "r²SCAN+U (U = 1.4 eV on Ti)", "starting_structure": "a calculated one from the Alexandria database"}, "values": {"mean_charges_e": {"Cs": 0.95, "Mg": 1.8, "Ti": 2.22, "F": -0.83}, "charges_of_unlike_sites_e": {"F1": -0.89, "F2": -0.79, "F3": -0.82}, "mean_basin_volumes_Å3": {"Cs": 37.9, "Mg": 4.4, "Ti": 8.0, "F": 15.2}}, "ground_state": {"method": "r²SCAN+U", "program": "our DFT code", "energy_above_hull_meV_per_atom": 0, "magnetic_order": "ferromagnetic", "kind_of_order_is_decided_in_this_method": false}, "notes_on_the_results": {"notes": ["The remaining notes are on the crystal's structure and ground state.", "The magnetic order is undecided, since the lowest states are too close to rank with confidence."]}, "run_times": {"this_property": ["Our DFT code, r²SCAN+U single point with Bader charges (18 atoms, 192 k-points, spin-polarised): 38 s on 16 vCPUs (Intel Xeon)."]}}